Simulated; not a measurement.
{"material": "I4/mmm In(101) on Fdd2 Y₃Ge₅(001)", "family": "joints between two conductors", "design": {"substrate": "Y3Ge5", "film": "In", "fit": 1}, "method": "One abrupt interface between two stoichiometric slabs in vacuum, at 0 K, with the film strained to the substrate. Indices are on the axes of each space group's standard setting. Each crystal was relaxed beforehand in r²SCAN+rVV10 in VASP. The learned potential PET-MAD ranked its faces and endings, and with D3 chose the arrangement, and but for magnetic metals and some other magnets set the film's thinning and inner displacements and each slab's far face, which DFT holds as they are. r²SCAN+rVV10 in our DFT code (PAW, 480 eV, dipole correction) relaxed up to 6 Å on each side of the interface, and the same atoms of each slab alone, for up to three pairs of endings. The values are those of the pair with the highest work of separation less the cost of its two cuts, which is the potential's less what the bare slabs gain in DFT.", "check_against_measurements": {"summary": "The works were compared with published values for 30 pairs. The 6 pairs of solid elements, whose values rest on estimated surface energies, were 0.27 J/m² off (root mean square), but the 24 of a metal on a carbide, nitride or boride, mostly measured as liquid drops and then raised by 28% (the median by which the solid metals' calculated surface energies exceed their liquids' measured surface tensions), were 1.3 J/m² too high on average, and their differences hardly beat predicting none (1.15 against 1.26 J/m²). The work functions of 41 faces, nearly all of elements, were 0.31 eV off, and 0.11 eV too low on average. Works between other compounds, and the distance, are unchecked. About a fifth of the library was added after this comparison: most of its magnets, ordered alloys and semimetals, every crystal of over 24 atoms, and those with Pr, Nd or a noble gas.", "properties": {"work of separation": {"bar": "missed, with an error in a change of 1.18 J/m², against a bar of 0.45 and 1.44 for predicting no change", "least_change_taken_as_resolved": "1.45 J/m²"}, "contact potential": {"bar": "missed, with an error in a change of 0.41 eV, against a bar of 0.30 and 0.82 for predicting no change", "least_change_taken_as_resolved": "0.45 eV"}}}, "warnings": ["Nothing tests how far the two crystals would react in time, or whether this interface could be grown. Other faces, endings or oxygen contents can give very different values."], "caution": "Some of these results are doubtful; see the notes after them.", "substrate": {"formula": "Y3Ge5", "space_group": "Fdd2", "face": "(001)", "cells_in_the_ending": 1, "outer_planes_before_relaxing": "Ge₂, Ge at 0.5 Å, Y₃ at 1.4 Å, Ge₂ at 2.5 Å", "on_the_relaxed_bare_face": "each element's outermost atom lies at a depth of 0.0 Å for Ge and 1.2 Å for Y", "bare_work_function_eV": 4.41}, "film": {"formula": "In", "space_group": "I4/mmm", "face": "(101)", "cells_in_the_ending": 1, "outer_planes_before_relaxing": "In, In at 2.7 Å", "note": "The lattice lengths are the unstrained crystal's, and the bare levels the strained film's.", "bare_work_function_eV": 3.92}, "fit": "5 cells of In(101) on 1 of Y₃Ge₅(001), with [1-3-1] along [100], in 49.7 Å² and 57 atoms; the film is strained by +4.2% and +0.1% in the plane and −3.5% along its normal", "values": {"work_of_separation_J_per_m2": 1.35, "shortest_distance_across_A": 2.73, "contact_potential_eV": -0.48}, "standard_errors": {}, "definitions": {"work_of_separation_J_per_m2": "The energy to part the interface into two relaxed slabs, with the film still strained.", "shortest_distance_across_A": "The shortest distance between an atom of the substrate and one of the film.", "contact_potential_eV": "The film's work function less the substrate's, on the bare faces that join."}, "search": ["the learned potential PET-MAD, with D3's dispersion, relaxed 32 placings, and has a work of separation of 1.33 J/m² for this one", "Y₃Ge₅ ends, before relaxing and in one cell of its face, in Ge₂, Ge at 0.5 Å, Y₃ at 1.4 Å, Ge₂ at 2.5 Å"], "other_endings": [], "bonding": "shortest distance across 2.73 Å (In–Ge, the film's atom first); contacts within 1.17 times their covalent radii and 0.7 Å of both atoms' shortest: In–Ge 16.1 per nm² at 2.73–2.93 Å, In–Y 8.0 per nm² at 3.35–3.43 Å", "structure": {"cell_A": [[5.744, 0.0, 0.0], [-2.872, 8.656, 0.0], [0.0, 0.0, 38.4]], "symbols": "Ge Ge Y Y Y Ge Ge Ge Ge Ge Y Y Y Ge Ge Ge Ge Ge Y Y Y Ge Ge Ge Ge Ge Y Y Y Ge Ge Ge In In In In In In In In In In In In In In In In In In In In In In In In In", "substrate_atoms": 32, "positions_from_the_learned_potential_A": [[1.44, 7.07, 6.75], [1.44, 1.6, 6.75], [-1.39, 7.3, 7.78], [4.27, 1.35, 7.77], [1.44, 4.33, 7.99], [-1.44, 4.33, 8.65], [1.61, 7.37, 9.18], [1.26, 1.29, 9.18], [2.96, 2.83, 10.23], [-0.09, 5.83, 10.23], [-0.04, 2.88, 11.31], [2.91, 5.78, 11.31], [2.87, 0.0, 11.4], [0.0, 0.0, 12.2], [2.53, 3.21, 12.71], [0.35, 5.45, 12.71], [-1.43, 7.14, 13.66], [4.3, 1.51, 13.66], [1.51, 7.23, 14.73], [1.36, 1.43, 14.72], [4.3, 4.33, 14.82], [1.43, 4.33, 15.56], [-1.07, 7.57, 16.16], [3.93, 1.09, 16.16], [0.01, 2.82, 17.04], [2.85, 5.83, 17.05], [2.85, 2.93, 18.19], [0.02, 5.74, 18.2], [2.85, 8.65, 18.29], [2.82, 0.01, 18.99], [0.04, 3.0, 19.49], [2.98, 5.67, 19.51], [1.27, 8.61, 31.65], [5.07, 1.68, 29.01], [-2.61, 8.63, 26.46], [1.16, 8.64, 23.85], [-1.62, 8.65, 21.38], [4.14, 3.41, 31.65], [-0.67, 5.15, 29.01], [0.27, 3.44, 26.46], [4.15, 3.35, 23.88], [1.99, 3.57, 21.41], [1.27, 1.68, 31.65], [2.2, 3.41, 29.01], [3.14, 1.71, 26.46], [1.18, 1.73, 23.9], [4.17, 1.53, 21.08], [-1.6, 6.88, 31.65], [-0.67, 8.61, 29.01], [0.27, 6.9, 26.46], [-1.69, 6.93, 23.92], [1.31, 7.14, 21.07], [1.27, 5.14, 31.65], [2.2, 6.88, 29.01], [3.14, 5.17, 26.46], [1.3, 5.27, 23.89], [-0.86, 5.11, 21.47]], "relaxed_positions_A": [[1.44, 7.07, 6.75], [1.44, 1.6, 6.75], [-1.39, 7.3, 7.78], [4.27, 1.35, 7.77], [1.44, 4.33, 7.99], [-1.44, 4.33, 8.65], [1.61, 7.37, 9.18], [1.26, 1.29, 9.18], [2.96, 2.83, 10.23], [-0.09, 5.83, 10.23], [-0.04, 2.88, 11.31], [2.91, 5.78, 11.31], [2.87, 0.0, 11.4], [0.0, 0.0, 12.2], [2.53, 3.21, 12.71], [0.35, 5.45, 12.71], [-1.43, 7.14, 13.66], [4.3, 1.51, 13.66], [1.52, 7.24, 14.73], [1.35, 1.42, 14.72], [4.3, 4.34, 14.82], [1.43, 4.34, 15.59], [-1.07, 7.56, 16.18], [3.91, 1.1, 16.17], [0.0, 2.83, 16.99], [2.86, 5.84, 17.04], [2.85, 2.96, 18.2], [0.03, 5.74, 18.25], [2.84, 8.67, 18.29], [2.81, 0.05, 18.98], [0.0, 2.97, 19.46], [3.05, 5.77, 19.54], [1.46, 8.59, 31.95], [5.26, 1.66, 29.31], [-2.42, 8.61, 26.76], [1.3, 8.4, 23.98], [-1.69, 8.7, 21.41], [4.33, 3.39, 31.95], [-0.49, 5.13, 29.31], [0.45, 3.42, 26.76], [4.23, 3.07, 23.96], [1.91, 3.79, 21.33], [1.46, 1.66, 31.95], [2.39, 3.39, 29.31], [3.33, 1.69, 26.76], [1.33, 1.61, 24.06], [4.05, 1.62, 21.12], [-1.41, 6.85, 31.95], [-0.49, 8.59, 29.31], [0.45, 6.88, 26.76], [-1.58, 6.9, 24.15], [1.25, 7.23, 21.05], [1.46, 5.12, 31.95], [2.39, 6.86, 29.31], [3.33, 5.15, 26.76], [1.43, 5.03, 24.13], [-0.87, 5.16, 21.69]], "largest_force_eV_per_A": 0.033}, "notes_on_the_results": {"warnings": ["The joined cell has rearranged, moving an atom of In in In by 1.2 Å, and another search could end elsewhere.", "The calculated cell of In differs in shape from its measured one by over 5%, so the fit and the strains may not be the real crystal's."]}, "run_times": ["structure search with the learned potential PET-MAD and D3 (57 atoms): 114 s on 16 vCPUs (AMD EPYC).", "r²SCAN+rVV10 relaxation of a slab in our DFT code, 3 runs (25 to 57 atoms): 64 to 240 s each on 16 vCPUs (AMD EPYC, Intel Xeon).", "r²SCAN+rVV10 single point of a slab in our DFT code, 3 runs (25 to 57 atoms): 20 to 87 s each on 16 vCPUs (AMD EPYC)."]}